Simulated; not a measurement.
{"material": "amorphous La₀.₆Zr₀.₄O₁.₄₆N₀.₁₆ on GaN", "family": "amorphous insulators on GaN and silicon carbide", "design": {"channel": "GaN", "host": "La", "guest": "Zr", "share": 0.4, "nitrogen": 0.1}, "what": "one cell of amorphous La₀.₆Zr₀.₄O₁.₄₆N₀.₁₆", "formula": "La22Zr15N6O54", "method": "Quenched from the melt with the learned potential PET-MAD, which also gave the vibrations, and relaxed with its cell in r²SCAN (our DFT code). The gap with vibrations is from one snapshot, so its difference from the gap at rest is noisy. A gap is at Γ. It passes over one filled level for every 20 anions, and up to as many empty ones that are spread over fewer than ten atoms. The optical permittivity is from r²SCAN in VASP.", "check_against_measurements": {"summary": "Barriers for holes were compared with 18 photoemission values from three groups, mostly of simple oxides on GaN. A change of insulator within one group's values was 0.63 eV off, against 1.03 eV for predicting no change, but among the metal oxides alone it was hardly better than predicting no change. Barriers for electrons failed the same check (1.6 eV off, no better than no change), and oxynitrides, the interface's own dipole and the other properties are unchecked.", "properties": {"barrier for holes": {"bar": "missed, with an error in a change of 0.63 eV, where 0.5 was allowed and predicting no change gives 1.03", "least_change_taken_as_resolved": "0.65 eV"}}, "failed": {"barrier for electrons": "an error in a change of 1.63 eV, against a bar of 0.50 and 1.60 for predicting no change"}}, "known_limit": "Against 12 measured cases on GaN and SiC, ten of this method's conduction edges were within about 0.8 eV, as often high as low. MgO's was about 3 eV too low, and that of an oxide of Al and Ti 1.5 eV too high. So a change in the barrier for electrons between insulators was no better than predicting none.", "caveats": ["By our own rule, a cell is partly crystallised if its cations' strongest Bragg peak is over half a perfect crystal's. Glassy ones have 0.15 to 0.4 of it, and some lie between.", "The hybrid's gaps of these glasses can miss those of real films by about 2 eV either way. Silica's is 9.9 eV against a measured 8.9 (Afanas'ev and Stesmans, 2000), and MgO's barriers on GaN are 2.3 eV for holes and 0.1 for electrons, against a measured 1.2 and 2.8 (Supardan and colleagues, 2019)."], "quench_ps": 13.8, "partly_crystallised": false, "density_g_cm3": 5.727, "optical_permittivity_zz": 4.528, "gap_ev": {"r2scan": 3.323, "hse06": 4.207, "dielectric_dependent_pbe0": 4.713, "dielectric_dependent_pbe0_with_vibrations": 4.713}, "cations": {"La": {"anions_around": 6.5, "median_bond_angstrom": 2.466}, "Zr": {"anions_around": 5.867, "median_bond_angstrom": 2.121}}, "largest_force_left_ev_angstrom": 0.053, "structure_from_learned_potential": {"lattice_angstrom": [[11.588, 0.0, 0.0], [0.0, 11.588, 0.0], [0.0, 0.0, 11.588]], "sites_fractional": [["La", 0.5714, 0.7953, 0.3902], ["O", 0.4831, 0.6805, 0.537], ["La", 0.089, 0.7854, 0.5122], ["O", 0.8847, 0.2165, 0.0221], ["O", 0.5767, 0.8035, 0.9703], ["O", 0.0837, 0.9474, 0.3539], ["La", 0.771, 0.4385, 0.9699], ["La", 0.5598, 0.0758, 0.5815], ["La", 0.0403, 0.2872, 0.8962], ["La", 0.856, 0.5925, 0.4443], ["La", 0.551, 0.2573, 0.1162], ["Zr", 0.3538, 0.2893, 0.3364], ["Zr", 0.998, 0.0944, 0.0955], ["O", 0.3713, 0.1704, 0.2134], ["O", 0.4326, 0.8724, 0.2636], ["O", 0.8686, 0.2865, 0.7891], ["Zr", 0.0282, 0.5901, 0.9985], ["O", 0.7257, 0.997, 0.7065], ["La", 0.471, 0.3644, 0.8168], ["O", 0.6867, 0.8494, 0.1929], ["O", 0.448, 0.2399, 0.4871], ["N", 0.2268, 0.7477, 0.3355], ["O", 0.5039, 0.9705, 0.7632], ["O", 0.7291, 0.9439, 0.949], ["Zr", 0.8221, 0.9144, 0.5696], ["N", 0.3669, 0.5506, 0.8659], ["La", 0.1736, 0.8572, 0.9722], ["Zr", 0.332, 0.7228, 0.1964], ["O", 0.9148, 0.0685, 0.5667], ["Zr", 0.3671, 0.067, 0.8336], ["O", 0.7377, 0.7703, 0.6438], ["N", 0.2342, 0.1891, 0.4314], ["O", 0.2378, 0.6761, 0.6034], ["O", 0.1117, 0.2142, 0.6592], ["O", 0.4241, 0.0982, 0.9941], ["La", 0.8604, 0.2947, 0.5904], ["O", 0.9632, 0.8563, 0.6775], ["O", 0.9418, 0.1521, 0.2524], ["N", 0.2568, 0.9367, 0.8111], ["Zr", 0.6535, 0.8619, 0.8036], ["Zr", 0.2672, 0.1795, 0.0623], ["O", 0.9792, 0.6173, 0.6216], ["O", 0.0721, 0.7093, 0.8503], ["O", 0.3634, 0.3417, 0.0308], ["La", 0.0401, 0.1332, 0.4229], ["O", 0.7764, 0.7411, 0.8629], ["O", 0.9168, 0.9445, 0.1351], ["La", 0.3697, 0.8233, 0.662], ["O", 0.528, 0.7314, 0.7746], ["O", 0.396, 0.1863, 0.7055], ["Zr", 0.5845, 0.3584, 0.4809], ["O", 0.343, 0.831, 0.0564], ["O", 0.1441, 0.4641, 0.9189], ["O", 0.6869, 0.2222, 0.515], ["O", 0.9523, 0.4586, 0.0782], ["O", 0.9161, 0.5449, 0.8555], ["O", 0.4398, 0.587, 0.0912], ["La", 0.0464, 0.4046, 0.2546], ["O", 0.4542, 0.6439, 0.3006], ["O", 0.9986, 0.5967, 0.3176], ["O", 0.115, 0.2569, 0.0963], ["N", 0.1819, 0.6411, 0.0889], ["La", 0.288, 0.9697, 0.3727], ["O", 0.9646, 0.3477, 0.4295], ["Zr", 0.269, 0.2498, 0.5923], ["La", 0.331, 0.5732, 0.4467], ["Zr", 0.918, 0.7001, 0.7634], ["O", 0.5129, 0.4255, 0.6258], ["La", 0.1724, 0.5435, 0.7295], ["Zr", 0.7589, 0.7853, 0.0455], ["O", 0.2622, 0.4204, 0.5973], ["La", 0.0804, 0.0218, 0.7239], ["O", 0.6401, 0.0953, 0.171], ["La", 0.5151, 0.9448, 0.0972], ["O", 0.7333, 0.4546, 0.5389], ["La", 0.0291, 0.7812, 0.2396], ["O", 0.9223, 0.7168, 0.0673], ["O", 0.692, 0.9609, 0.4564], ["La", 0.7758, 0.1278, 0.8849], ["N", 0.5109, 0.3978, 0.3214], ["O", 0.2018, 0.9349, 0.5681], ["O", 0.6715, 0.6246, 0.0605], ["O", 0.6865, 0.619, 0.3337], ["O", 0.625, 0.2746, 0.9213], ["O", 0.6108, 0.5141, 0.8508], ["Zr", 0.5845, 0.5415, 0.2203], ["O", 0.2328, 0.1818, 0.889], ["O", 0.8891, 0.8073, 0.437], ["O", 0.0036, 0.0637, 0.9071], ["La", 0.781, 0.0174, 0.2734], ["Zr", 0.5222, 0.6398, 0.9363], ["La", 0.6192, 0.596, 0.6563], ["O", 0.2476, 0.4235, 0.3068], ["O", 0.1705, 0.031, 0.0972], ["O", 0.6703, 0.4103, 0.1394], ["O", 0.4456, 0.9321, 0.5058], ["Zr", 0.2933, 0.5047, 0.0151]]}, "structure_after_r2scan": {"lattice_angstrom": [[11.556, 0.32, -0.481], [0.32, 11.591, -0.035], [-0.481, -0.035, 11.659]], "sites_fractional": [["La", 0.5748, 0.7905, 0.394], ["O", 0.4883, 0.7017, 0.5397], ["La", 0.0781, 0.8008, 0.5088], ["O", 0.8907, 0.1912, 0.0134], ["O", 0.605, 0.8018, 0.9759], ["O", 0.0709, 0.9299, 0.3318], ["La", 0.7571, 0.4621, 0.9923], ["La", 0.5459, 0.0813, 0.5741], ["La", 0.0354, 0.2948, 0.9239], ["La", 0.8669, 0.575, 0.4523], ["La", 0.5618, 0.2504, 0.1227], ["Zr", 0.358, 0.2937, 0.3218], ["Zr", 0.0034, 0.074, 0.1001], ["O", 0.3797, 0.1445, 0.226], ["O", 0.4318, 0.8593, 0.2465], ["O", 0.9103, 0.2257, 0.7719], ["Zr", 0.0249, 0.5879, 0.9872], ["O", 0.7189, 0.992, 0.708], ["La", 0.4744, 0.3853, 0.7941], ["O", 0.7026, 0.8467, 0.1942], ["O", 0.4346, 0.2587, 0.488], ["N", 0.2425, 0.7469, 0.3249], ["O", 0.4958, 0.9916, 0.7562], ["O", 0.6971, 0.9813, 0.9566], ["Zr", 0.8133, 0.9174, 0.5742], ["N", 0.3618, 0.5398, 0.8739], ["La", 0.1847, 0.8576, 0.9559], ["Zr", 0.3441, 0.7086, 0.1915], ["O", 0.9005, 0.0665, 0.5419], ["Zr", 0.3573, 0.0853, 0.8296], ["O", 0.7599, 0.7521, 0.6342], ["N", 0.2141, 0.2228, 0.3989], ["O", 0.2411, 0.6921, 0.6032], ["O", 0.108, 0.2115, 0.619], ["O", 0.4251, 0.0962, 0.9947], ["La", 0.8707, 0.2827, 0.5813], ["O", 0.9678, 0.8667, 0.6779], ["O", 0.941, 0.1322, 0.2505], ["N", 0.2568, 0.9514, 0.8022], ["Zr", 0.6392, 0.8786, 0.8184], ["Zr", 0.271, 0.1611, 0.0753], ["O", 0.9914, 0.6245, 0.6254], ["O", 0.0686, 0.7093, 0.8568], ["O", 0.3419, 0.3289, 0.0819], ["La", 0.0541, 0.1098, 0.4258], ["O", 0.7986, 0.7915, 0.8667], ["O", 0.9073, 0.9267, 0.1206], ["La", 0.3644, 0.8449, 0.6486], ["O", 0.5214, 0.7497, 0.7808], ["O", 0.3778, 0.2062, 0.7047], ["Zr", 0.585, 0.366, 0.4881], ["O", 0.3813, 0.782, 0.0252], ["O", 0.1398, 0.4644, 0.9107], ["O", 0.6768, 0.2257, 0.5487], ["O", 0.9686, 0.4446, 0.0641], ["O", 0.8931, 0.5613, 0.8478], ["O", 0.4354, 0.5648, 0.1021], ["La", 0.0577, 0.3938, 0.2722], ["O", 0.4609, 0.6313, 0.3091], ["O", 0.0145, 0.5905, 0.3347], ["O", 0.1125, 0.2276, 0.1101], ["N", 0.1816, 0.6371, 0.0868], ["La", 0.2827, 0.9625, 0.3363], ["O", 0.9465, 0.3727, 0.428], ["Zr", 0.2577, 0.2672, 0.5685], ["La", 0.3337, 0.5825, 0.4538], ["Zr", 0.9119, 0.7116, 0.755], ["O", 0.5015, 0.4584, 0.6075], ["La", 0.1779, 0.5604, 0.73], ["Zr", 0.7848, 0.8191, 0.0474], ["O", 0.2507, 0.4345, 0.5946], ["La", 0.0654, 0.0436, 0.7296], ["O", 0.6397, 0.087, 0.195], ["La", 0.5265, 0.9402, 0.1005], ["O", 0.7333, 0.4537, 0.551], ["La", 0.0473, 0.7509, 0.2322], ["O", 0.9101, 0.69, 0.0745], ["O", 0.6741, 0.9633, 0.4604], ["La", 0.7623, 0.1407, 0.8691], ["N", 0.5229, 0.3815, 0.3168], ["O", 0.177, 0.9603, 0.5523], ["O", 0.6439, 0.6065, 0.0726], ["O", 0.691, 0.6119, 0.341], ["O", 0.6237, 0.2902, 0.9192], ["O", 0.6038, 0.5312, 0.8518], ["Zr", 0.5899, 0.5286, 0.2264], ["O", 0.2184, 0.1839, 0.8987], ["O", 0.8766, 0.8222, 0.4386], ["O", 0.0316, 0.0131, 0.9282], ["La", 0.7987, 0.9967, 0.292], ["Zr", 0.505, 0.6547, 0.9514], ["La", 0.6256, 0.608, 0.6671], ["O", 0.2563, 0.4398, 0.3053], ["O", 0.1936, 0.0049, 0.1186], ["O", 0.6874, 0.3954, 0.1554], ["O", 0.4304, 0.9443, 0.489], ["Zr", 0.2908, 0.4937, 0.0206]]}, "run_times": ["r²SCAN and HSE06 on the channel's crystal in our DFT code (4 atoms): 11 s on 16 vCPUs (Intel Xeon).", "melt, quench and vibrations of the glass with PET-MAD, 6 runs (97 atoms): 1,622 to 1,742 s each on 4 vCPUs (AMD EPYC).", "r²SCAN relaxation of the glass in our DFT code, 6 runs (97 atoms): 232 to 1,474 s each on 16 vCPUs (AMD EPYC, Intel Xeon).", "levels of the glass in our DFT code, once with HSE06 and twice with dielectric-dependent PBE0, 6 runs (97 atoms): 273 to 1,194 s each on 16 vCPUs (AMD EPYC, Intel Xeon).", "melt and quench of the insulator on the channel with PET-MAD, 10 runs (276 atoms): 1,231 to 2,625 s each on 16 vCPUs (AMD EPYC).", "r²SCAN relaxation of the stack in our DFT code, 10 runs (366 atoms): 362 to 1,132 s each on 16 vCPUs (AMD EPYC, Intel Xeon)."]}